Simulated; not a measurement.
{"formula": "YSi", "space_group": "Pnma", "property": "orbital make-up of the electronic states", "method": {"name": "r²SCAN, with Löwdin's projections of the states", "program": "our DFT code", "known_error": "In our tests on 61 crystals, our DFT code and VASP agreed within 0.05 eV on a centre and 1 point on a share nine times in ten, but another choice of orbitals often changes a share by 10 to 60% of itself, and typically moves a centre by 0.1 eV, or by 0.3 for an early metal's d and 0.7 for a metal's p."}, "notes": ["Our DFT code projects the states on free atoms' orbitals, made orthogonal by Löwdin's method, and our own script averages over energy, so counts and shares are approximate.", "A shell's centre is the mean energy of the middle 80% of its filled states, over all its element's atoms, and its marks are the means around their 10% and 90% points. Its count includes its share of the bonds, so a formally empty shell has one too.", "Energies are from the Fermi level, and states are counted down to −17 eV. A shell may have gaps between its marks, so its centre is a mean and needn't be a level. Weight in a distant band can pull a mark far out, and the centre too.", "Densities of states are of both spins, and are converged to about 5%, except beside narrow peaks and in dips. Those at the Fermi level are averaged over about 0.1 eV, so beside a steep edge they take in its tail.", "The rest of the states lies in shells that aren't named, such as most elements' outer s, or in no orbital, as between the atoms. Most metals' empty p shells aren't projected on, so their neighbours' counts and shares take in part of that weight.", "The d shell of Y is wide enough to take in part of the neighbours' states, so its weight in the filled states and at the Fermi level can be too high."], "values": {"filled_shells": {"Y 4d": {"electrons_per_atom": 2.2, "centre_eV": -2.08, "lower_mark_eV": -6.7, "upper_mark_eV": -0.3}, "Si 3p": {"electrons_per_atom": 3.0, "centre_eV": -3.04, "lower_mark_eV": -6.5, "upper_mark_eV": -1.3}}, "states_at_the_fermi_level_per_eV_per_atom": 0.45, "mean_states_per_eV_per_atom_in_ranges_from_the_fermi_level": {"−1.5 to 0 eV": 0.45, "−0.3 to 0 eV": 0.46, "0 to 0.3 eV": 0.49, "0 to 1.5 eV": 0.46}, "shares_at_the_fermi_level_percent": {"Y 4d": 75, "Si 3p": 16, "the rest": 9}, "states_at_the_fermi_level_per_eV_per_atom_of_its_element": {"Y 4d": 0.68, "Si 3p": 0.15}}, "structure": {"cell": {"a": 7.922, "b": 3.841, "c": 5.707}, "sites": [["Y", "4c", 0.1793, 0.25, 0.115], ["Si", "4c", 0.0375, 0.25, 0.6277]], "relaxed_in": "r²SCAN", "starting_structure": "a calculated one from the Alexandria database"}, "ground_state": {"method": "r²SCAN", "program": "our DFT code", "energy_above_hull_meV_per_atom": 0, "magnetic_order": "none"}, "notes_on_the_results": {"notes": ["Within 1.5 eV of the Fermi level the density of states, per eV and atom and averaged over about 0.1 eV, is highest (0.80) at −0.65 eV. It stays above half of that from −0.88 to +0.47 eV. Within 1.5 eV of the Fermi level it is lowest (0.24) at −1.20 eV."]}, "run_times": {"this_property": ["Our DFT code, r²SCAN single point with density of states (8 atoms, 270 k-points, 1,836-point k-mesh for the density of states): 14 s on 16 vCPUs (AMD EPYC)."]}}